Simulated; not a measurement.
{"film": "amorphous InGaZnO₄ of low density (5.24 g/cm³)", "defect": "one added H", "method": "Plane-wave PAW DFT in VASP 6.6.1, with the potentials In_d, Ga_d_GW, Zn, O and H, at 450 eV, in a periodic amorphous cell of about 72 metal atoms, made self-consistent at the one k-point (¼, ¼, ¼). Each run begins with a rough one in PBEsol, which in a charged cell gives a BRMIX warning, as it starts from neutral atoms. Every run is a single point at a structure that r²SCAN relaxed in our DFT code, in a cell that a learned potential had quenched. A defect's structure is a minimum from a search about one site. It needn't be the lowest there, nor its charge the stable one. The cell has one defect for about 100 O, and a uniform background cancels any charge. Its O are matched to the perfect film's by the least movement, which also names any vacant site, and a distance from the defect is from the nearest of that site and its H. r²SCAN and LAK are meta-GGAs, and HSE06 is a screened hybrid. A quadrupole coupling, as NMR sees it, is C_Q = eQV_zz/h, where V_zz is the largest principal value in size of the electric field gradient at the nucleus, with the atoms at rest and no spin. η is that tensor's asymmetry, from 0 to 1, and near 1 the sign of C_Q means little. Q is 2.85783 for ²H, −25.58 for ¹⁷O, 772 for ¹¹⁵In, 107 for ⁷¹Ga and 122 for ⁶⁷Zn, in mb (Pyykkö, Mol. Phys. 116, 1328, 2018), the last good to 8%. The cores are frozen, so their polarisation is left out. The atoms described are any H, any hydroxyl's O, the nearest metal to any H on metal and, where electrons are trapped, the nearby metal or pair of metals whose spheres gain most s electrons in r²SCAN. Beside an H, those must also match the metals that hold the electrons in our DFT code. If that leaves no O or no metal, the most changed one is added, which is that within 4 Å whose 1s level the defect moves most, up or down. In, Ga and Zn count as bonded to O within 2.65, 2.35 and 2.5 Å, and to H within 2.45, 2.2 and 2.25, and H to O within 1.3.", "film's_making": "The film is modelled by 8 cubic, periodic and stoichiometric cells of 168 atoms, with no surface and no hydrogen of their own. A learned potential cooled each from a melt, at 10 K/ps from 1,900 to 700 K, in a swollen box that it then released, which left it less dense, with wider voids. r²SCAN relaxed the cells to zero pressure, though a cube keeps a shear stress of about 1 GPa, and aged them: it put a vacancy (neutral, and +2) or a proton at each O, or a hydride beside each metal atom, relaxed, undid that and relaxed again, and kept any form that was over 0.04 eV lower with no O–O or metal–metal bond. A wider search can still find lower ones. A sputtered or ALD film isn't made so, and its structure may differ.", "known_errors": "Against PySCF's r²SCAN with all electrons in 11 small molecules, the gradients at In, Ga and Zn were on average 10 to 12% too small with the usual potentials, and 2 to 4% with semicore ones, which free the next s and p shells. With either they were about 4% too small at O, and 3% too large at H. In four cells of amorphous InGaZnO₄, semicore potentials raised In's by 10%, Ga's by 9% and Zn's by 4%. No value here is corrected for that. In five defects' cells with the usual potentials, a cutoff of 600 eV or four k-points moved an element's in r²SCAN by under 1% on average. No larger cell was tried, and no second code has repeated a film.", "lab_check": "Against seven measured couplings of Zn, Ga and O in crystalline oxides and hydroxides, r²SCAN's median miss was 20%, which misses our bar of 15%, LAK's 20% and HSE06's 18%. r²SCAN's were 20 to 26% too small at three Ga, 43% at the one Zn, and up to 17% too large at three O. With semicore potentials, which we tried afterwards, its median miss was 18%. We found none at In or H, or in a film.", "series": "Quadrupole couplings: added H atoms in amorphous InGaZnO₄ of low density (5.24 g/cm³)", "cell": {"name": "cell 6, site 159", "atoms_with_no_defect": "In24 Ga24 Zn24 O96", "side_Å": 13.49, "film's_density_g/cm³": 5.24}, "charge": "−1", "hydrogen_is": "a hydroxyl", "atoms_within_4_Å_of_the_defect_or_described_below,_by_their_numbers_in_this_cell,_xyz_in_Å": "H 168: 0.00 0.00 0.00; O 149: 0.02 0.97 0.26; O 159: 0.43 -1.53 -0.40; Ga 43: -1.57 1.93 -0.54; In 5: 1.62 1.77 -0.98; In 19: 2.36 -1.48 0.63; Ga 46: -0.90 -2.73 0.02; O 115: 2.61 -0.20 -1.20; In 17: 1.43 0.65 2.50; O 160: -0.28 2.38 -1.87; In 9: 1.33 -1.80 -2.37; O 76: -1.53 -2.35 1.70; O 146: -0.49 0.41 3.25; O 135: -2.44 1.87 1.24; O 152: 1.50 -1.60 2.54; O 163: -2.97 1.01 -1.24; O 119: 0.02 -0.62 -3.42; O 154: -2.01 -2.87 -1.42; In 22: -0.45 -1.63 3.58; In 21: -3.92 0.38 0.56; Zn 54: 3.40 2.15 1.54", "about_this_form": ["Its H is bonded as at charge +1, and metals nearby trap the two further electrons. Except in Ga-rich films with no In, such forms nearly always lie over their site's form at +1 in HSE06, even with the Fermi level at the conduction edge.", "The film doesn't go back once this defect is undone, so its changes include a lasting rearrangement."], "nuclei": [{"nucleus": "²H of atom 168", "is": "a hydroxyl's H", "neighbours_(and_how_many_O_each_metal_has)": "nearest O at 1.002 and 1.64 Å; its O has Ga at 2.02 Å (5 O), In at 2.18 Å (5 O)", "C_Q_MHz": {"r²SCAN": 0.19, "LAK": 0.187, "HSE06": 0.19}, "η": {"r²SCAN": 0.06, "LAK": 0.06, "HSE06": 0.06}}, {"nucleus": "¹⁷O of atom 149", "is": "a hydroxyl's O", "neighbours_(and_how_many_O_each_metal_has)": "Ga at 2.02 Å (5 O), In at 2.18 Å (5 O); H at 1.002 Å", "from_the_defect_Å": 1.0, "in_the_perfect_film": "Zn at 2.03 Å (4 O), In at 2.04 Å (5 O), In at 2.17 Å (5 O), In at 2.29 Å (6 O)", "moved_from_there_Å": 2.24, "in_the_perfect_film_in_r²SCAN": {"C_Q_MHz": -2.66, "η": 0.77}, "C_Q_MHz": {"r²SCAN": -4.16, "LAK": -4.46, "HSE06": 4.22}, "η": {"r²SCAN": 0.99, "LAK": 0.88, "HSE06": 0.98}}, {"nucleus": "¹¹⁵In of atom 17", "is": "a metal with a share of the trapped electrons", "neighbours": "O at 2.08, 2.21 and 2.25 Å; nearest metal Zn at 2.66 Å", "from_the_defect_Å": 2.96, "in_the_perfect_film": "O at 2.03, 2.04, 2.08, 2.18 and 2.47 Å; nearest metal Ga at 2.85 Å", "moved_from_there_Å": 0.45, "s_electrons_gained_in_r²SCAN": 0.16, "in_the_perfect_film_in_r²SCAN": {"C_Q_MHz": 226, "η": 0.64}, "C_Q_MHz": {"r²SCAN": -431, "LAK": -444, "HSE06": -457}, "η": {"r²SCAN": 0.25, "LAK": 0.23, "HSE06": 0.24}}, {"nucleus": "⁶⁷Zn of atom 54", "is": "a metal with a share of the trapped electrons", "neighbours": "O at 1.98, 1.99 and 2.02 Å; nearest metal In at 2.66 Å", "from_the_defect_Å": 4.3, "in_the_perfect_film": "O at 1.95, 1.98, 2.00 and 2.03 Å; nearest metal Zn at 2.98 Å", "moved_from_there_Å": 0.26, "s_electrons_gained_in_r²SCAN": 0.05, "in_the_perfect_film_in_r²SCAN": {"C_Q_MHz": -13.9, "η": 0.96}, "C_Q_MHz": {"r²SCAN": 11.6, "LAK": 10.7, "HSE06": 11.0}, "η": {"r²SCAN": 0.66, "LAK": 0.74, "HSE06": 0.7}}], "other_atoms_within_4_Å": {"columns": "the atom (and its neighbours), its distance from the defect in Å, C_Q in MHz in the perfect film in r²SCAN, the same here in r²SCAN, LAK and HSE06, and η here in r²SCAN", "rows": ["O 159 (In2Ga) 1.64 3.54 2.77 2.55 2.92 0.93", "Ga 43 (5 O, was 4 O) 2.54 -24.9 19.9 20.1 20.6 0.95", "In 5 (5 O) 2.60 -124 -202 -200 -212 0.87", "In 19 (5 O, was 6 O) 2.85 100 150 147 159 0.28", "Ga 46 (4 O) 2.87 12.6 8.6 8.6 8.9 0.62", "O 115 (In3Ga) 2.88 -2.41 -2.28 -2.19 -2.36 0.95", "O 160 (In2GaZn) 3.04 -4.23 -2.81 -2.68 -2.95 0.57", "In 9 (5 O) 3.26 93 142 140 149 0.41", "O 76 (InGa2) 3.28 5.06 4.96 4.62 5.19 0.67", "O 146 (In3) 3.31 5.70 5.89 5.43 6.18 0.46", "O 135 (In2GaZn) 3.32 2.45 2.22 2.13 2.33 0.22", "O 152 (In4) 3.36 3.09 3.55 3.32 3.75 0.97", "O 163 (InGaZn, was InGaZn2) 3.37 3.68 3.98 3.65 4.22 0.17", "O 119 (In2Ga) 3.48 5.43 5.48 4.99 5.78 0.57", "O 154 (Ga2Zn) 3.78 5.35 5.38 4.95 5.56 0.57", "In 22 (6 O) 3.96 145 145 142 152 0.39", "In 21 (5 O) 3.97 155 159 157 168 0.33"]}, "run_times": ["r²SCAN ground state, with core levels and field gradients, in VASP, 2 runs (168 to 169 atoms): 827 to 1,394 s each on 16 vCPUs (AMD EPYC, Intel Xeon).", "LAK ground state, with core levels and field gradients, in VASP (169 atoms): 1,583 s on 16 vCPUs (AMD EPYC).", "HSE06 ground state, with core levels and field gradients, in VASP (169 atoms): 2,566 s on 16 vCPUs (Intel Xeon)."]}